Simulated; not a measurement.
{"formula": "U3Ni3Sn4", "space_group": "I-43d", "property": "pair of antisites", "of": {"defect": "Sn and U on each other's sites", "charge": 0}, "method": {"name": "r²SCAN supercell, relaxed in a fixed cell", "program": "dft", "known_error": "It wasn't checked against measurement; in our tests larger cells changed it by up to 0.52 eV, and may change it by more where the two atoms aren't neighbours or leave their sites."}, "notes": ["Two nearby atoms of unlike elements, from among Ni, Sn and U, were exchanged in an antiferromagnetic supercell of 60 atoms that repeats every 9.4 Å, and all atoms were relaxed in the fixed cell.", "The values leave out spin–orbit coupling.", "The remaining notes are on the crystal's structure and ground state.", "A partly filled 5f shell has several states in r²SCAN, and a calculation can end in one that is up to 0.1 eV per atom above the lowest, with another gap and another ranking of the magnetic orders. In our tests, r²SCAN's volumes for metals with moments on uranium ran from 4% too small to 7% too large.", "DFT can miss strong correlation in the 5f bands of uranium, so the real states at the Fermi level may be quite different.", "r²SCAN can give a metal moments that are too large, or that the real one lacks, and can choose the wrong order."], "caution": "The crystal's structure or ground state is in some doubt; see the notes after the results.", "structure": {"cell": {"a": 9.439}, "sites": [["U", "12a", 0.375, 0, 0.25], ["Ni", "12b", 0.875, 0, 0.25], ["Sn", "16c", 0.08, 0.08, 0.08]], "relaxed_in": "r²SCAN", "starting_structure": "a measured one from the Crystallography Open Database"}, "values": {"energy_to_exchange_two_nearby_atoms_eV": 2.48}, "ground_state": {"method": "r²SCAN", "program": "dft", "energy_above_hull_meV_per_atom": 0, "magnetic_order": "antiferromagnetic"}, "notes_on_the_results": {"notes": ["The cheapest pair that stays exchanged is Sn–U (3.30 Å), whose exchange takes 2.48 eV.", "The mean distance to the atoms that were nearest to each site goes from 2.62 to 2.74 Å with U on Sn's site (3 Ni, which end at 2.65 to 2.87 Å) and from 2.89 to 2.88 Å with Sn on U's site (4 Ni, which end at 2.66 to 3.35 Å). Those atoms are each site's nearest before the swap, and needn't be so afterwards. The distances that shorten by 0.4 Å or more, to under 3.6 Å, are 1 Sn–U from 4.08 to 3.40 Å and 1 Ni–U from 4.30 to 3.51 Å. One U atom moves by 0.7 Å.", "The exchanged atoms' moments: U +2.0 μB, against −2.1 on its own site. Each is counted in a sphere whose size follows the atom's shortest bond, so part of a change can come from that. It has a net moment of 5.09 μB.", "A learned potential (PET-OMat) gave DFT its first guesses, and found no other low minimum by pushing the atoms around this pair, leaving aside any in which it goes back. Also relaxed: another Sn–U (3.30 Å), at the same energy; a third Sn–U (3.30 Å), 0.01 eV higher; a fourth Sn–U (3.30 Å), 0.06 eV higher; Sn–U (3.31 Å), 0.07 eV higher; another Sn–U (3.31 Å), 0.08 eV higher; Sn–U (3.23 Å) from a pushed guess, 0.11 eV higher; another Sn–U (3.23 Å) from a pushed guess, 0.13 eV higher; a third Sn–U (3.23 Å) from a pushed guess, 0.13 eV higher; Sn–U (3.23 Å) from its first guess, 0.14 eV higher; a third Sn–U (3.23 Å) from its first guess, 0.17 eV higher; Sn–U (3.24 Å) from a pushed guess, 0.22 eV higher; Sn–U (3.24 Å) from its first guess, 0.34 eV higher; and 8 more. Part of that comparison is only on the relaxation's coarser k-points. Ni–Sn (2.63 Å), Ni–U (2.88 Å), another Ni–Sn (2.63 Å), Ni–U (2.90 Å), Ni–Sn (2.62 Å), another Ni–Sn (2.62 Å), Ni–U (2.91 Å), a third Ni–Sn (2.63 Å), another Ni–U (2.88 Å) and Ni–U (2.89 Å) don't count, since on relaxing one of the two atoms goes back to its own site. But the exchange of Ni–Sn (2.63 Å) then leaves another defect, with an atom of Ni 2.3 Å from the nearest Ni site. That takes only about 1.6 eV, on the relaxation's k-points and with no further check, so the crystal may disorder more easily than its swap suggests. Further pairs were relaxed only with that potential, which puts another Ni–U (5.53 Å), Ni–U (5.54 Å), Ni–U (5.27 Å) and 3 more higher, though it can misrank them.", "The remaining notes are on the crystal's structure and ground state.", "The ground state's moments on uranium are the spins alone, without the orbital moments that spin–orbit coupling brings. The real moments on uranium, and their order, may be quite different, and in many such metals they vanish.", "In its magnetic order, a distortion strains the crystal by up to 0.4% and shifts atoms by up to 0.01 Å, which is averaged out in the structure that is given."]}, "run_times": {"this_property": ["The learned potential PET-OMat, relaxations of a supercell with an antisite pair, 2 runs (60 atoms): 71 s (8 defect positions) and 76 s (24 defect positions) on 16 vCPUs.", "r²SCAN relaxation in a fixed cell, 38 runs (60 atoms, 12 k-points, spin-polarised): from 4.2 min (4 steps) to 47 min (34 steps) on 16 vCPUs, summing to 11 h.", "r²SCAN single point, 57 runs (spin-polarised): from 48 s (20 atoms, 36 k-points) to 8.5 min (20 atoms, 441 k-points) on 16 vCPUs, summing to 3.8 h.", "r²SCAN single point, 15 runs (60 atoms, 147 k-points, spin-polarised): 14 to 38 min each on 32 vCPUs, summing to 6.2 h.", "Together these used 430 vCPU-hours.", "Its runs, timed or not, include those on the perfect crystal."]}}